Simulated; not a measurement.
{"molecule": "COF2", "what": "The cross section and rate for the ionisation of carbonyl fluoride by electrons, with its polarisability, in the gas", "formula": "CF2O", "about": "Each species is calculated as one molecule in vacuum, in its lowest form found. Molecules are chosen to fill series, and some have never been made.", "series": ["The ions of perfluorinated carbonyl compounds, in the gas", "The ions of MOF2, in the gas", "The ions of C(O)X2, in the gas", "The ions of COFₙ, in the gas"], "method": {"structure": "The lowest form found of the neutral, a singlet, from starts that the learned potential OrbMol-v2 proposed. It was relaxed in ωB97X-D3(BJ), in PySCF.", "cross_section": "The binary-encounter-Bethe (BEB) model of Kim and Rudd (Phys. Rev. A 50, 3954), a formula with no fitted constant, on the binding and kinetic energies of Hartree–Fock orbitals from PySCF 2.15.1. Those are in def2-TZVP. The level with the largest share (100%) of the orbital that ωB97X-D3(BJ)'s ion lacks is moved to ωB97M-V's vertical ionisation energy, as is any that lies above that, and the others keep Hartree–Fock's energies, which are often too deep. The rates depend strongly on those levels, so they're rougher than the peak. It's the total over all the ions that a collision gives, but leaves out excitation followed by autoionisation. Orbitals of like energies are listed together.", "on_G₀W₀'s_levels": "The same sum, on ωB97X-D3(BJ)'s orbitals in that basis, with their binding energies from PySCF's G₀W₀ (density-fitted, by analytic continuation), and with no level moved. Each estimates a band of the photoelectron spectrum, without spin–orbit coupling, though beyond about 20 eV a real band often breaks up into satellites. Levels that DFT puts deeper than 40 eV only keep DFT's energies, and are marked so. A level's make-up is Löwdin's, in the free atoms' orbitals.", "dipole_and_polarisability": "ωB97M-V without its VV10 term, in PySCF, with all electrons in x2c-TZVPPall and diffuse functions. The polarisability is the electronic part alone, from the dipole in small static fields."}, "checks_against_measurements": ["On 13 measured peak cross sections of main-group molecules (etchants, CO2 and halides of Si, Ga, Ge and Sn), BEB on Hartree–Fock's levels is off by a mean of 1.54 Å² (20.6%), and it misses the limits that were set beforehand (20% in values, 50% in their differences, and 85% of those with the right sign). Its mean signed error is -9.8%, and its largest is 3.71 Å². Its differences between related molecules are 38% off, and 10 of the 11 that are clearly not zero have the right sign. On those 13, BEB on G₀W₀'s levels is off by 22.7%, and misses the limits too. On 7 more (alcohols, oxides of nitrogen and C2H2), which are too few to judge, the two are off by 12.5% and 20.6%, or 16.1% and 19.5% with a rough value for SiMe4.", "The rates, and the cross sections away from the peak, aren't checked.", "On 240 measured photoelectron bands up to 20 eV, of 50 small closed-shell molecules with no metal (matched in order), G₀W₀ is off by a mean of 0.24 eV (1.6%) and at most 1.0 eV, which passes the limit of 3% that was set beforehand. On 58 measured first bands of closed shells, many with heavy atoms, G₀W₀ is off by a mean of 0.15 eV (1.3%) and at most 0.5 eV, which passes the limit of 3% that was set beforehand. Radicals' aren't checked.", "On 16 measured polarisabilities (of hydrides, halides, three metallocenes and OsO4), ωB97M-V is off by a mean of 0.31 Å³ (3.6%), which passes the limit of 6% that was set beforehand, as do its trends. It had no case like this one, so this counts as unchecked."], "vertical_ionisation_energy_eV": {"ωB97M-V": 13.48, "PBE0-D3(BJ)": 13.4, "r²SCAN-D4": 13.24, "B2GP-PLYP-D3(BJ)": 13.63, "CCSD(T)": 13.66}, "Hartree–Fock_orbitals_[binding_eV,kinetic_eV,electrons]": [[15.2, 71.1, 2, "moved to the ionisation energy"], [15.7, 63.5, 2], [19.2, 78.8, 2], [19.2, 93.5, 2], [19.7, 88.4, 2], [21.9, 78.4, 2], [22.2, 69.6, 2], [23.5, 75.9, 2], [26.0, 82.3, 2], [40.2, 78.1, 2], [45.8, 105.8, 2], [47.8, 94.1, 2], [313.8, 436.3, 2], [561.1, 794.4, 2], [718.1, 1013.4, 4]], "BEB_cross_section_Å²": {"15 eV": 0.059, "20 eV": 0.411, "30 eV": 1.65, "50 eV": 3.26, "70 eV": 4.01, "100 eV": 4.41, "200 eV": 4.14, "500 eV": 2.78, "1000 eV": 1.78}, "its_peak": {"eV": 120, "Å²": 4.45}, "BEB_rate_coefficient_for_Maxwellian_electrons_m³_per_s": {"kT = 2 eV": {"value": 1e-17, "with_the_methods'_highest_and_lowest_ionisation_energies": [9.7e-18, 1.2e-17]}, "kT = 3 eV": {"value": 1.6e-16, "with_the_methods'_highest_and_lowest_ionisation_energies": [1.5e-16, 1.7e-16]}, "kT = 5 eV": {"value": 1.9e-15, "with_the_methods'_highest_and_lowest_ionisation_energies": [1.8e-15, 1.9e-15]}, "kT = 10 eV": {"value": 1.6e-14, "with_the_methods'_highest_and_lowest_ionisation_energies": [1.6e-14, 1.6e-14]}}, "on_G₀W₀'s_levels": {"G₀W₀_levels_[binding_eV,kinetic_eV,electrons,make-up]": [[13.7, 74.2, 2, "78% O 2p"], [14.9, 70.3, 2, "61% O 2p, 28% F 2p"], [16.9, 93.4, 2, "96% F 2p"], [17.2, 81.3, 2, "50% F 2p, 40% O 2p"], [17.4, 89.8, 2, "100% F 2p"], [19.3, 77.2, 2, "51% F 2p, 28% O 2p"], [20.1, 63.8, 2, "59% F 2p, 29% C 2p"], [21.5, 78.2, 2, "69% F 2p"], [23.6, 85.6, 2, "64% F 2p"], [34.8, 79.7, 2, "53% O 2s, 23% C 2p"], [39.7, 106.3, 2, "81% F 2s"], [40.2, 92.8, 2, "69% F 2s", "DFT's"], [286.8, 435.6, 2, "99% C 1s", "DFT's"], [524.3, 793.7, 2, "100% O 1s", "DFT's"], [676.0, 1012.8, 4, "100% F 1s", "DFT's"]], "BEB_cross_section_Å²": {"15 eV": 0.0507, "20 eV": 0.569, "30 eV": 2.08, "50 eV": 3.88, "70 eV": 4.68, "100 eV": 5.06, "200 eV": 4.69, "500 eV": 3.12, "1000 eV": 1.99}, "its_peak": {"eV": 115, "Å²": 5.1}, "BEB_rate_coefficient_for_Maxwellian_electrons_m³_per_s": {"kT = 2 eV": 1.2e-17, "kT = 3 eV": 2e-16, "kT = 5 eV": 2.4e-15, "kT = 10 eV": 2e-14}, "agreement": "Its first level, at 13.71 eV, is 2% above ωB97M-V's vertical ionisation energy. Its peak is 14% above that on Hartree–Fock's levels, and its rate at kT = 3 eV is 26% above theirs."}, "in_ωB97M-V": {"dipole_moment_D": 1.08, "mean_polarisability_Å³": 2.78}, "atoms_in_ωB97X-D3(BJ)_Å": "C 0.000 0.000 0.000; O -1.049 -0.519 0.024; F 0.887 0.000 0.972; F 0.502 0.688 -1.003", "run_times": ["ωB97X-D3(BJ) relaxations of a neutral species, with its vibrations, and its single points in four functionals and with spin–orbit coupling, and its ions at that structure, its Hartree–Fock orbitals and its dipole in small fields, in PySCF (4 atoms): 66 s on 4 vCPUs (AMD EPYC).", "ωB97X-D3(BJ) single points of a neutral and its cation, with the neutral's Hartree–Fock orbitals and G0W0 levels, in PySCF (4 atoms): 16 s on 4 vCPUs (AMD EPYC)."]}